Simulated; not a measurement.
{"molecule": "α-terpinene", "what": "How 1-isopropyl-4-methyl-1,3-cyclohexadiene ionises, takes up an electron and breaks into ions, in the gas", "formula": "C10H16", "smiles": "CC1=CC=C(C(C)C)CC1", "about": "Each species is calculated as one molecule in vacuum, in its lowest form found. Molecules are chosen to fill series, and some have never been made.", "series": ["The ions of unsaturated hydrocarbons, in the gas", "Ions by the loss of CH3 from unsaturated hydrocarbons, in the gas", "Ions by the loss of H from unsaturated hydrocarbons, in the gas"], "method": {"program": "PySCF 2.15.1, with density fitting. Our own code converges most of its orbitals, by direct minimisation, moves the atoms, and does some of its sums in a faster order.", "structures": "Relaxed in ωB97X-D3(BJ) and def2-TZVP (def2-SVP on C and H past 12 atoms), with core potentials beyond Kr, and with diffuse s and p functions for an anion. Differences of its forces gave the harmonic vibrations. Hirshfeld's charges and spins rest on spherical, spin-restricted Hartree–Fock atoms in their ground configurations, with fractional fillings.", "search": "A neutral's shapes, conformers and spins were searched with the learned potential OrbMol-v2, and then with DFT. Each ion was relaxed in its likely spins, first in def2-SVP, from the neutral's structure, from forms that the potential proposed and, with up to 8 atoms, from stretched and bent ones. It's the lowest form that any start reached, even if its bonds changed. Other isomers weren't searched for, and may lie lower.", "energies": "Differences of single points on those structures, with all electrons and scalar relativity (X2C), in x2c-TZVPPall with diffuse s, p and d functions (on H, x2c-TZVPall with a diffuse s). Each electronic state is the lowest found in ωB97X-D3(BJ), and the other methods start from it. Open shells are unrestricted, and so is a singlet where that was found to lower it. The main method is ωB97M-V, whose VV10 term is added after convergence, and B2GP-PLYP is a double hybrid. Each species has the spin that is lowest in ωB97M-V, unless all three other functionals put another lower. PBE0, and r²SCAN more so, tend to spread a hole or an extra electron too widely, which makes such ions too stable. An anion counts only if it holds its electron, in ωB97M-V and at its own structure, since the energy of one that doesn't depends on the basis.", "CCSD(T)": "On BHandHLYP's determinant of the same state, in x2c-QZVPPall with diffuse s to f functions (on H, x2c-TZVPPall with diffuse s and p). The empty orbitals are cut to the natural ones with fillings over about 10⁻⁴, and MP2 adds the rest. The valence is correlated, with the outer core of groups 1 to 12 and the filled d shell of groups 13 and 14. It isn't extrapolated to a complete basis.", "shared_terms": "Every method's value includes the same spin–orbit shift, from two-component X2C with Boettger's screening, in a split-valence basis, with 30% exact and 70% non-collinear Slater exchange, whose spin part is scaled where a transition metal's spin would otherwise change. In tests that scaling itself lowered a state by up to 0.14 eV (2% of an ionisation energy), and which states had it isn't recorded. The shift can also miss much of a degenerate level's lowering, which matters most in small radicals of heavy metals. Adiabatic values and thresholds are for 0 K, with the same unscaled zero-point energies. Vertical ones have none. An affinity is positive where the anion lies below the neutral.", "neutrals_whose_search_was_refined_in_PBE0-D3(BJ)_in_dft": ["CH3", "iPr"]}, "checks_against_measurements": ["On 58 measured vertical ionisation energies of main-group molecules (all closed-shell, and mostly halides, hydrides and organics), ωB97M-V is off by a mean of 0.14 eV (1.3%), which passes the limit of 3% that was set beforehand, as do its trends. Its mean signed error is -0.7%, and its largest is 0.64 eV. Its differences between related molecules are 8% off, and 123 of the 123 that are clearly not zero have the right sign. The other methods' mean errors are PBE0-D3(BJ) 2.6% on 58, r²SCAN-D4 3.9% on 58, B2GP-PLYP-D3(BJ) 1.5% on 58, CCSD(T) 0.8% on 57.", "On 34 measured adiabatic ionisation energies of main-group molecules (mostly small hydrides, halides and alkyls, and none of Ga, In, Sn or Zn), ωB97M-V is off by a mean of 0.16 eV (1.6%), which passes the limit of 3% that was set beforehand, as do its trends. Its mean signed error is -1.5%, and its largest is 0.49 eV. Its differences between related molecules are 6% off, and 62 of the 63 that are clearly not zero have the right sign. The other methods' mean errors are PBE0-D3(BJ) 2.0% on 52, r²SCAN-D4 2.6% on 52, B2GP-PLYP-D3(BJ) 1.4% on 52, CCSD(T) 0.7% on 52. Cases that ωB97M-V was probably fitted to don't count for it.", "On 16 measured thresholds of dissociative ionisation (of halomethanes, three hydrides and three carbonyls), ωB97M-V is off by a mean of 0.25 eV (2.1%), which passes the limit of 3% that was set beforehand, as do its trends. Its mean signed error is -2.1%, and its largest is 0.86 eV. Its differences between related molecules are 8% off, and 20 of the 21 that are clearly not zero have the right sign. The other methods' mean errors are PBE0-D3(BJ) 0.8% on 16, r²SCAN-D4 2.1% on 16, B2GP-PLYP-D3(BJ) 4.0% on 16, CCSD(T) 1.0% on 14.", "Vertical affinities and the other thresholds have no check of their own."], "check_of_the_search": "120 of these molecules, of up to 25 atoms, were drawn at random and calculated again from other starts, with twice the search. Of 63 main-group ones, 59 kept their ionisation energies and adiabatic affinity within 0.05 eV (about 0.5% of an ionisation energy), and in 1 a value changed by over 0.2 eV or only one search found the ion. Of 57 with a transition metal, 54 kept their ionisation energies and adiabatic affinity within 0.05 eV (about 0.5% of an ionisation energy), and in none a value changed by over 0.2 eV or only one search found the ion.", "check_in_a_second_code": "Psi4 1.11 repeated ωB97M-V's single points for 56 small molecules drawn at random, from its own first guess and with no search for the electronic state. Of 99 adiabatic ionisation energies and affinities, 88 agree within 0.02 eV (about 0.2% of an ionisation energy, or 1% of an affinity), and 9 differ by over 0.1 eV. In 8 of those Psi4's total energies are the higher, as they would be if it stopped in a higher state. The median difference is 0.3 meV. ", "doubts": ["Some of these results are doubtful; see the notes after them."], "ionisation": {"vertical_ionisation_energy": {"eV": {"ωB97M-V": 7.53, "PBE0-D3(BJ)": 7.4, "r²SCAN-D4": 7.31, "B2GP-PLYP-D3(BJ)": 7.59, "CCSD(T)": 7.83}, "agreement": "They agree on its sign, and span 0.52 eV (7% of ωB97M-V's).", "of_which_eV": {"spin–orbit": 0.0}}, "adiabatic_ionisation_energy": {"eV": {"ωB97M-V": 7.26, "PBE0-D3(BJ)": 7.11, "r²SCAN-D4": 7.02, "B2GP-PLYP-D3(BJ)": 7.31, "CCSD(T)": 7.56}, "agreement": "They agree on its sign, and span 0.54 eV (7% of ωB97M-V's).", "of_which_eV": {"zero-point": -0.02, "spin–orbit": 0.0}}, "the_ion's_relaxation_from_the_neutral's_structure_in_ωB97M-V_eV": -0.25, "the_orbital_that_is_emptied_in_ωB97M-V": {"percent_on": {"C 2p": 89, "H 1s": 10}, "rms_radius_Å": 2.0, "without_that_electron_it_is_a": "doublet"}}, "attachment": {"notes": ["At the neutral's structure, α-terpinene⁻ isn't bound in these calculations, so no vertical affinity is given.", "No form of α-terpinene⁻ was found that holds its electron and lies less than 1 eV above α-terpinene, in ωB97X-D3(BJ) and without zero-point energy."]}, "breaking": {"a_threshold_is": "The least energy that an electron has to bring, for two parts at rest in their lowest forms. An ion can appear later than that, since no barrier or rate of breaking is calculated, and attachment happens only at the molecule's resonances, which aren't calculated either. A negative threshold means that the step gives out energy. To break a bond into neutrals or an ion pair, an electron usually has to excite the molecule first, which can take several eV more than the energy given. Only the breaks that are listed were calculated, and another, such as one within a ligand or the loss of H2 or HX, may need less.", "breaks": [{"parts": [{"species": "C9H13 (SMILES C[CH]C1=CC=C(C)CC1)", "spins": {"C9H13 (SMILES C[CH]C1=CC=C(C)CC1)": "doublet", "C9H13⁺ (from the SMILES C[CH]C1=CC=C(C)CC1)": "singlet", "C9H13⁻ (from the SMILES C[CH]C1=CC=C(C)CC1)": "singlet"}, "in_ωB97M-V_eV": {"adiabatic ionisation energy": 6.24, "adiabatic electron affinity": 0.63}}, {"species": "CH3", "name": "methyl radical", "spins": {"CH3": "doublet", "CH3⁺": "singlet", "CH3⁻": "singlet"}, "in_ωB97M-V_eV": {"adiabatic ionisation energy": 9.74, "adiabatic electron affinity": 0.05}}], "thresholds": [{"bond dissociation energy at 0 K": "α-terpinene → C9H13 (SMILES C[CH]C1=CC=C(C)CC1) + CH3", "eV": {"ωB97M-V": 2.86, "PBE0-D3(BJ)": 2.65, "r²SCAN-D4": 2.35, "B2GP-PLYP-D3(BJ)": 2.83, "CCSD(T)": 2.9}, "agreement": "They agree on its sign, and span 0.55 eV (19% of ωB97M-V's).", "of_which_eV": {"zero-point": -0.35, "spin–orbit": 0.0}}, {"dissociative ionisation": "e⁻ + α-terpinene → C9H13⁺ (from the SMILES C[CH]C1=CC=C(C)CC1) + CH3 + 2 e⁻", "eV": {"ωB97M-V": 9.1, "PBE0-D3(BJ)": 8.92, "r²SCAN-D4": 8.65, "B2GP-PLYP-D3(BJ)": 8.93, "CCSD(T)": 9.26}, "agreement": "They agree on its sign, and span 0.61 eV (7% of ωB97M-V's).", "of_which_eV": {"zero-point": -0.29, "spin–orbit": 0.0}, "dissociation_energy_of_α-terpinene⁺_into_these_in_ωB97M-V_eV": 1.84}, {"dissociative ionisation": "e⁻ + α-terpinene → C9H13 (SMILES C[CH]C1=CC=C(C)CC1) + CH3⁺ + 2 e⁻", "eV": {"ωB97M-V": 12.59, "PBE0-D3(BJ)": 12.64, "r²SCAN-D4": 12.5, "B2GP-PLYP-D3(BJ)": 12.6, "CCSD(T)": 12.7}, "agreement": "They agree on its sign, and span 0.20 eV (2% of ωB97M-V's).", "of_which_eV": {"zero-point": -0.31, "spin–orbit": 0.0}, "dissociation_energy_of_α-terpinene⁺_into_these_in_ωB97M-V_eV": 5.34}, {"dissociative attachment": "e⁻ + α-terpinene → C9H13⁻ (from the SMILES C[CH]C1=CC=C(C)CC1) + CH3", "eV": {"ωB97M-V": 2.22, "PBE0-D3(BJ)": 2.08, "r²SCAN-D4": 1.8, "B2GP-PLYP-D3(BJ)": 2.1, "CCSD(T)": 2.21}, "agreement": "They agree on its sign, and span 0.42 eV (19% of ωB97M-V's).", "of_which_eV": {"zero-point": -0.42, "spin–orbit": 0.0}}, {"dissociative attachment": "e⁻ + α-terpinene → C9H13 (SMILES C[CH]C1=CC=C(C)CC1) + CH3⁻", "eV": {"ωB97M-V": 2.8, "PBE0-D3(BJ)": 2.72, "r²SCAN-D4": 2.48, "B2GP-PLYP-D3(BJ)": 2.88, "CCSD(T)": 2.84}, "agreement": "They agree on its sign, and span 0.40 eV (14% of ωB97M-V's).", "of_which_eV": {"zero-point": -0.38, "spin–orbit": 0.0}}, {"ion pair": "e⁻ + α-terpinene → C9H13⁺ (from the SMILES C[CH]C1=CC=C(C)CC1) + CH3⁻ + e⁻", "eV": {"ωB97M-V": 9.04, "PBE0-D3(BJ)": 8.99, "r²SCAN-D4": 8.78, "B2GP-PLYP-D3(BJ)": 8.98, "CCSD(T)": 9.21}, "agreement": "They agree on its sign, and span 0.43 eV (5% of ωB97M-V's).", "of_which_eV": {"zero-point": -0.32, "spin–orbit": 0.0}}]}, {"parts": [{"species": "C10H15 (SMILES C[C](C)C1=CC=C(C)CC1)", "spins": {"C10H15 (SMILES C[C](C)C1=CC=C(C)CC1)": "doublet", "C10H15⁺ (from the SMILES C[C](C)C1=CC=C(C)CC1)": "singlet", "C10H15⁻ (from the SMILES C[C](C)C1=CC=C(C)CC1)": "singlet"}, "in_ωB97M-V_eV": {"adiabatic ionisation energy": 6.07, "adiabatic electron affinity": 0.52}}, {"species": "H", "name": "hydrogen atom", "spins": {"H": "doublet", "H⁺": "singlet", "H⁻": "singlet"}, "in_ωB97M-V_eV": {"adiabatic ionisation energy": 13.45, "adiabatic electron affinity": 0.76}}], "thresholds": [{"bond dissociation energy at 0 K": "α-terpinene → C10H15 (SMILES C[C](C)C1=CC=C(C)CC1) + H", "eV": {"ωB97M-V": 3.29, "PBE0-D3(BJ)": 3.03, "r²SCAN-D4": 2.93, "B2GP-PLYP-D3(BJ)": 3.29, "CCSD(T)": 3.36}, "agreement": "They agree on its sign, and span 0.43 eV (13% of ωB97M-V's).", "of_which_eV": {"zero-point": -0.4, "spin–orbit": 0.0}}, {"dissociative ionisation": "e⁻ + α-terpinene → C10H15⁺ (from the SMILES C[C](C)C1=CC=C(C)CC1) + H + 2 e⁻", "eV": {"ωB97M-V": 9.36, "PBE0-D3(BJ)": 9.13, "r²SCAN-D4": 9.04, "B2GP-PLYP-D3(BJ)": 9.22, "CCSD(T)": 9.55}, "agreement": "They agree on its sign, and span 0.51 eV (5% of ωB97M-V's).", "of_which_eV": {"zero-point": -0.33, "spin–orbit": 0.0}, "dissociation_energy_of_α-terpinene⁺_into_these_in_ωB97M-V_eV": 2.1}, {"dissociative ionisation": "e⁻ + α-terpinene → C10H15 (SMILES C[C](C)C1=CC=C(C)CC1) + H⁺ + 2 e⁻", "eV": {"ωB97M-V": 16.74, "PBE0-D3(BJ)": 16.67, "r²SCAN-D4": 16.54, "B2GP-PLYP-D3(BJ)": 16.87, "CCSD(T)": 16.96}, "agreement": "They agree on its sign, and span 0.42 eV (3% of ωB97M-V's).", "of_which_eV": {"zero-point": -0.4, "spin–orbit": 0.0}, "dissociation_energy_of_α-terpinene⁺_into_these_in_ωB97M-V_eV": 9.48}, {"dissociative attachment": "e⁻ + α-terpinene → C10H15⁻ (from the SMILES C[C](C)C1=CC=C(C)CC1) + H", "eV": {"ωB97M-V": 2.77, "PBE0-D3(BJ)": 2.56, "r²SCAN-D4": 2.49, "B2GP-PLYP-D3(BJ)": 2.66, "CCSD(T)": 2.77}, "agreement": "They agree on its sign, and span 0.28 eV (10% of ωB97M-V's).", "of_which_eV": {"zero-point": -0.48, "spin–orbit": 0.0}}, {"dissociative attachment": "e⁻ + α-terpinene → C10H15 (SMILES C[C](C)C1=CC=C(C)CC1) + H⁻", "eV": {"ωB97M-V": 2.53, "PBE0-D3(BJ)": 2.45, "r²SCAN-D4": 2.26, "B2GP-PLYP-D3(BJ)": 2.79, "CCSD(T)": 2.63}, "agreement": "They agree on its sign, and span 0.53 eV (21% of ωB97M-V's).", "of_which_eV": {"zero-point": -0.4, "spin–orbit": 0.0}}, {"ion pair": "e⁻ + α-terpinene → C10H15⁺ (from the SMILES C[C](C)C1=CC=C(C)CC1) + H⁻ + e⁻", "eV": {"ωB97M-V": 8.6, "PBE0-D3(BJ)": 8.55, "r²SCAN-D4": 8.36, "B2GP-PLYP-D3(BJ)": 8.71, "CCSD(T)": 8.83}, "agreement": "They agree on its sign, and span 0.47 eV (5% of ωB97M-V's).", "of_which_eV": {"zero-point": -0.33, "spin–orbit": 0.0}}]}, {"parts": [{"species": "C7H9 (SMILES CC1=CC=[C]CC1)", "spins": {"C7H9 (SMILES CC1=CC=[C]CC1)": "doublet", "C7H9⁺ (from the SMILES CC1=CC=[C]CC1)": "singlet", "C7H9⁻ (from the SMILES CC1=CC=[C]CC1)": "singlet"}, "in_ωB97M-V_eV": {"adiabatic ionisation energy": 7.34, "adiabatic electron affinity": 0.95}}, {"species": "iPr", "name": "isopropyl radical", "spins": {"iPr": "doublet", "iPr⁺": "singlet", "iPr⁻": "singlet"}, "in_ωB97M-V_eV": {"adiabatic ionisation energy": 7.24, "adiabatic electron affinity": -0.29}}], "thresholds": [{"bond dissociation energy at 0 K": "α-terpinene → C7H9 (SMILES CC1=CC=[C]CC1) + iPr", "eV": {"ωB97M-V": 4.26, "PBE0-D3(BJ)": 4.08, "r²SCAN-D4": 3.82, "B2GP-PLYP-D3(BJ)": 4.25, "CCSD(T)": 4.28}, "agreement": "They agree on its sign, and span 0.46 eV (11% of ωB97M-V's).", "of_which_eV": {"zero-point": -0.27, "spin–orbit": 0.0}}, {"dissociative ionisation": "e⁻ + α-terpinene → C7H9⁺ (from the SMILES CC1=CC=[C]CC1) + iPr + 2 e⁻", "eV": {"ωB97M-V": 11.6, "PBE0-D3(BJ)": 11.55, "r²SCAN-D4": 11.28, "B2GP-PLYP-D3(BJ)": 11.61, "CCSD(T)": 11.77}, "agreement": "They agree on its sign, and span 0.49 eV (4% of ωB97M-V's).", "of_which_eV": {"zero-point": -0.3, "spin–orbit": 0.0}, "dissociation_energy_of_α-terpinene⁺_into_these_in_ωB97M-V_eV": 4.34}, {"dissociative ionisation": "e⁻ + α-terpinene → C7H9 (SMILES CC1=CC=[C]CC1) + iPr⁺ + 2 e⁻", "eV": {"ωB97M-V": 11.5, "PBE0-D3(BJ)": 11.45, "r²SCAN-D4": 11.24, "B2GP-PLYP-D3(BJ)": 11.58, "CCSD(T)": 11.7}, "agreement": "They agree on its sign, and span 0.46 eV (4% of ωB97M-V's).", "of_which_eV": {"zero-point": -0.26, "spin–orbit": 0.0}, "dissociation_energy_of_α-terpinene⁺_into_these_in_ωB97M-V_eV": 4.24}, {"dissociative attachment": "e⁻ + α-terpinene → C7H9⁻ (from the SMILES CC1=CC=[C]CC1) + iPr", "eV": {"ωB97M-V": 3.31, "PBE0-D3(BJ)": 3.31, "r²SCAN-D4": 3.07, "B2GP-PLYP-D3(BJ)": 3.32, "CCSD(T)": 3.34}, "agreement": "They agree on its sign, and span 0.27 eV (8% of ωB97M-V's).", "of_which_eV": {"zero-point": -0.34, "spin–orbit": 0.0}}, {"dissociative attachment": "e⁻ + α-terpinene → C7H9 (SMILES CC1=CC=[C]CC1) + iPr⁻", "eV": {"ωB97M-V": 4.55, "PBE0-D3(BJ)": 4.49, "r²SCAN-D4": 4.24, "B2GP-PLYP-D3(BJ)": 4.6, "CCSD(T)": 4.51}, "agreement": "They agree on its sign, and span 0.36 eV (8% of ωB97M-V's).", "of_which_eV": {"zero-point": -0.32, "spin–orbit": 0.0}}, {"ion pair": "e⁻ + α-terpinene → C7H9⁻ (from the SMILES CC1=CC=[C]CC1) + iPr⁺ + e⁻", "eV": {"ωB97M-V": 10.55, "PBE0-D3(BJ)": 10.69, "r²SCAN-D4": 10.5, "B2GP-PLYP-D3(BJ)": 10.66, "CCSD(T)": 10.75}, "agreement": "They agree on its sign, and span 0.25 eV (2% of ωB97M-V's).", "of_which_eV": {"zero-point": -0.33, "spin–orbit": 0.0}}]}], "notes": ["In ωB97M-V the lowest dissociative ionisation here is e⁻ + α-terpinene → C9H13⁺ (from the SMILES C[CH]C1=CC=C(C)CC1) + CH3 + 2 e⁻, at 9.10 eV. It's the lowest in the other methods too.", "In ωB97M-V the lowest dissociative attachment here is e⁻ + α-terpinene → C9H13⁻ (from the SMILES C[CH]C1=CC=C(C)CC1) + CH3, at 2.22 eV. It's the lowest in the other methods too."]}, "structures": [{"species": "α-terpinene", "spin": "singlet", "starts_relaxed": {"by the learned potential": 24, "by DFT": 1}, "in_ωB97X-D3(BJ)": {"parts": [{"part": "CH3", "count": 1, "distances_Å": {"C–H": [1.1, 1.104, 1.105]}, "Hirshfeld_charge_e": 0.03}, {"part": "C", "count": 1, "distances_Å": {"C–C": [1.502, 1.514]}, "Hirshfeld_charge_e": -0.02}, {"part": "CH", "count": 1, "distances_Å": {"C–C": 1.344, "C–H": 1.095}, "Hirshfeld_charge_e": -0.03}, {"part": "CH", "count": 1, "distances_Å": {"C–C": 1.472, "C–H": 1.093}, "Hirshfeld_charge_e": -0.03}, {"part": "C", "count": 1, "distances_Å": {"C–C": [1.345, 1.516, 1.517]}, "Hirshfeld_charge_e": -0.01}, {"part": "CH", "count": 1, "distances_Å": {"C–H": 1.107}, "Hirshfeld_charge_e": 0.01}, {"part": "CH3", "count": 1, "distances_Å": {"C–C": 1.538, "C–H": [1.101, 1.102, 1.103]}, "Hirshfeld_charge_e": 0.01}, {"part": "CH3", "count": 1, "distances_Å": {"C–C": 1.528, "C–H": [1.101, 1.102, 1.102]}, "Hirshfeld_charge_e": 0.01}, {"part": "CH2", "count": 1, "distances_Å": {"C–H": [1.102, 1.107]}, "Hirshfeld_charge_e": 0.02}, {"part": "CH2", "count": 1, "distances_Å": {"C–C": 1.529, "C–H": [1.102, 1.108]}, "Hirshfeld_charge_e": 0.02}], "zero_point_energy_eV": 6.453, "atoms_Å": "C 0.000 0.000 0.000; C -1.462 0.325 -0.110; C -2.028 1.415 0.436; C -3.454 1.723 0.238; C -4.315 0.795 -0.217; C -5.803 1.015 -0.408; C -6.606 0.110 0.541; C -6.242 2.472 -0.262; C -3.780 -0.601 -0.477; C -2.329 -0.582 -0.958; H 0.545 0.764 0.574; H 0.153 -0.977 0.490; H 0.458 -0.073 -1.002; H -1.420 2.118 1.016; H -3.796 2.730 0.488; H -6.036 0.695 -1.443; H -7.688 0.224 0.367; H -6.397 0.377 1.590; H -6.356 -0.954 0.407; H -5.687 3.132 -0.946; H -7.315 2.572 -0.486; H -6.082 2.834 0.767; H -3.844 -1.178 0.466; H -4.416 -1.128 -1.207; H -2.284 -0.220 -2.005; H -1.920 -1.606 -0.969"}}, {"species": "α-terpinene⁺", "spin": "doublet", "⟨S²⟩_in_ωB97M-V": 0.77, "starts_relaxed": {"by the learned potential": 48, "by DFT": 2}, "in_ωB97X-D3(BJ)": {"parts": [{"part": "CH3", "count": 1, "distances_Å": {"C–H": [1.098, 1.103, 1.105]}, "Hirshfeld_charge_e": 0.16, "Hirshfeld_spin": 0.06}, {"part": "C", "count": 1, "distances_Å": {"C–C": [1.485, 1.493]}, "Hirshfeld_charge_e": 0.1, "Hirshfeld_spin": 0.26}, {"part": "CH", "count": 1, "distances_Å": {"C–C": 1.394, "C–H": 1.094}, "Hirshfeld_charge_e": 0.1, "Hirshfeld_spin": 0.11}, {"part": "CH", "count": 1, "distances_Å": {"C–C": 1.409, "C–H": 1.094}, "Hirshfeld_charge_e": 0.1, "Hirshfeld_spin": 0.13}, {"part": "C", "count": 1, "distances_Å": {"C–C": [1.397, 1.491, 1.498]}, "Hirshfeld_charge_e": 0.11, "Hirshfeld_spin": 0.25}, {"part": "CH", "count": 1, "distances_Å": {"C–H": 1.102}, "Hirshfeld_charge_e": 0.04, "Hirshfeld_spin": 0.02}, {"part": "CH3", "count": 1, "distances_Å": {"C–C": 1.546, "C–H": [1.1, 1.1, 1.101]}, "Hirshfeld_charge_e": 0.08, "Hirshfeld_spin": 0.03}, {"part": "CH3", "count": 1, "distances_Å": {"C–C": 1.535, "C–H": [1.1, 1.101, 1.101]}, "Hirshfeld_charge_e": 0.07, "Hirshfeld_spin": 0.01}, {"part": "CH2", "count": 1, "distances_Å": {"C–H": [1.1, 1.109]}, "Hirshfeld_charge_e": 0.12, "Hirshfeld_spin": 0.06}, {"part": "CH2", "count": 1, "distances_Å": {"C–C": 1.529, "C–H": [1.101, 1.109]}, "Hirshfeld_charge_e": 0.12, "Hirshfeld_spin": 0.06}], "zero_point_energy_eV": 6.43, "atoms_Å": "C 0.000 0.000 0.000; C -1.473 -0.192 0.026; C -2.288 0.196 -1.036; C -3.684 0.018 -1.001; C -4.312 -0.718 0.006; C -5.801 -0.875 0.033; C -6.373 0.093 1.094; C -6.242 -2.322 0.297; C -3.474 -1.388 1.042; C -2.101 -0.751 1.260; H 0.336 0.595 -0.859; H 0.342 0.469 0.937; H 0.488 -0.991 -0.041; H -1.835 0.681 -1.906; H -4.294 0.441 -1.806; H -6.186 -0.559 -0.950; H -6.089 1.137 0.893; H -7.471 0.030 1.079; H -6.035 -0.175 2.107; H -5.958 -2.661 1.305; H -5.817 -3.018 -0.442; H -7.338 -2.385 0.227; H -4.025 -1.475 1.990; H -3.353 -2.431 0.685; H -2.194 0.111 1.953; H -1.413 -1.448 1.760"}}], "notes_on_the_results": {"doubts": ["In the reference determinant of B2GP-PLYP-D3(BJ), C9H13 (SMILES C[CH]C1=CC=C(C)CC1) is a mixture of spins (⟨S²⟩ is 0.94, against 0.75 for a pure doublet), which makes B2GP-PLYP-D3(BJ) less sure.", "In the reference determinant of B2GP-PLYP-D3(BJ), C10H15 (SMILES C[C](C)C1=CC=C(C)CC1) is a mixture of spins (⟨S²⟩ is 0.94, against 0.75 for a pure doublet), which makes B2GP-PLYP-D3(BJ) less sure.", "The methods disagree on the spin of C7H9⁺ (from the SMILES CC1=CC=[C]CC1): the triplet is lower in r²SCAN-D4, by up to 0.04 eV. The relaxed C7H9⁺ (from the SMILES CC1=CC=[C]CC1) is taken as the singlet in every method."]}, "run_times": ["search over shapes, conformers and spins, with the learned potential OrbMol-v2, 4 runs (16 to 26 atoms): 21 to 86 s each on 4 vCPUs (AMD EPYC, Intel Xeon).", "ωB97X-D3(BJ) relaxations of a neutral species, with its vibrations, and its single points in four functionals and with spin–orbit coupling, and its ions at that structure, its Hartree–Fock orbitals and its dipole in small fields, in PySCF, 4 runs (16 to 26 atoms): 787 to 1,827 s each on 8 vCPUs (AMD EPYC).", "CCSD(T) in a quadruple-zeta basis, in PySCF, 11 runs (22 to 26 atoms): 761 to 12,137 s each on 32 vCPUs (AMD EPYC, Intel Xeon).", "CCSD(T) in a quadruple-zeta basis, in PySCF, with no result as it ran out of memory, 4 runs: 2,146 to 3,700 s each on 32 vCPUs (AMD EPYC).", "CCSD(T) in a quadruple-zeta basis, in PySCF, 4 runs (25 to 26 atoms): 11,276 to 17,069 s each on 60 vCPUs (Intel Xeon).", "search over the ions' shapes, conformers and spins, with the learned potential OrbMol-v2, 6 runs (4 to 26 atoms): 24 to 223 s each on 4 vCPUs (AMD EPYC).", "ωB97X-D3(BJ) relaxations of a cation, with its vibrations, and its single points in four functionals and with spin–orbit coupling, in PySCF, 4 runs (16 to 26 atoms): 465 to 1,282 s each on 8 vCPUs (AMD EPYC).", "ωB97X-D3(BJ) relaxations of an anion, in PySCF (26 atoms): 327 s on 8 vCPUs (Intel Xeon).", "ωB97X-D3(BJ) relaxations of an anion, with its vibrations, and its single points in four functionals and with spin–orbit coupling, in PySCF, 3 runs (16 to 25 atoms): 784 to 1,165 s each on 8 vCPUs (AMD EPYC).", "ωB97X-D3(BJ) relaxations of a neutral species, with its vibrations, and its single points in four functionals and with spin–orbit coupling, and its ions at that structure, its Hartree–Fock orbitals and its dipole in small fields, in PySCF, 3 runs (1 to 10 atoms): 6 to 272 s each on 4 vCPUs (AMD EPYC).", "CCSD(T) in a quadruple-zeta basis, in PySCF, 9 runs (1 to 10 atoms): 4 to 134 s each on 4 vCPUs (AMD EPYC).", "ωB97X-D3(BJ) relaxations of a cation, with its vibrations, and its single points in four functionals and with spin–orbit coupling, in PySCF, 3 runs (1 to 10 atoms): 4 to 163 s each on 4 vCPUs (AMD EPYC).", "ωB97X-D3(BJ) relaxations of an anion, with its vibrations, and its single points in four functionals and with spin–orbit coupling, in PySCF, 3 runs (1 to 10 atoms): 4 to 250 s each on 4 vCPUs (AMD EPYC).", "CCSD(T) in a quadruple-zeta basis, in PySCF, 6 runs (16 atoms): 334 to 2,744 s each on 16 vCPUs (AMD EPYC)."]}